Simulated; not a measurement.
{"formula": "Mg5InSn4", "space_group": "P4/mmm", "property": "electric field gradients and quadrupole couplings", "method": {"name": "r²SCAN", "program": "dft", "known_error": "In our tests on 74 crystals, 83 quadrupole couplings of various elements lay typically 10% from the measured ones, and within 25% four times in five, though small ones can be far off."}, "notes": ["The gradients are for atoms at rest. Vzz is the tensor's principal value of largest size. A coupling is the size of eQVzz/h, for the isotope's tabulated quadrupole moment Q (Stone, IAEA, INDC(NDS)-0833, 2021). A site's number counts its element's sites in the structure's order.", "Spin–orbit coupling is left out, which can move the gradients at and beside In and Sn. In our tests it moved some heavy elements' by next to nothing, and Bi's in Bi₂Se₃ by over half.", "The remaining notes are on the crystal's structure and ground state.", "r²SCAN puts grey tin, the reference for Sn, about 0.1 eV per atom too far below white tin, the metal (against the real difference in Mehl et al., arXiv:2010.07168). So a metal's formation energy can be about 0.1 eV too high for each Sn atom, as our fit to measured intermetallics also finds, with a wide scatter. That changes its energy above the hull only where elemental Sn is a competing phase."], "caution": "Some of these results are doubtful; see the notes after them.", "structure": {"cell": {"a": 3.729, "c": 16.964}, "sites": [["Mg", "1a", 0, 0, 0], ["Mg", "2g", 0, 0, 0.2015], ["Mg", "2g", 0, 0, 0.4006], ["In", "1d", 0.5, 0.5, 0.5], ["Sn", "2h", 0.5, 0.5, 0.1003], ["Sn", "2h", 0.5, 0.5, 0.3016]], "relaxed_in": "r²SCAN", "starting_structure": "a calculated one from the Alexandria database"}, "values": {"sites": {"Mg1": {"Vzz_1e21_V_per_m2": -0.15, "asymmetry": 0.0, "isotope": "25Mg", "quadrupole_coupling_size_MHz": 0.736, "highest_NQR_line_MHz": 0.221}, "Mg2": {"Vzz_1e21_V_per_m2": -0.23, "asymmetry": 0.0, "isotope": "25Mg", "quadrupole_coupling_size_MHz": 1.11, "highest_NQR_line_MHz": 0.332}, "Mg3": {"Vzz_1e21_V_per_m2": -0.25, "asymmetry": 0.0, "isotope": "25Mg", "quadrupole_coupling_size_MHz": 1.22, "highest_NQR_line_MHz": 0.367}, "In": {"Vzz_1e21_V_per_m2": 1.33, "asymmetry": 0.0, "Vzz_axis": "along c (towards a neighbouring Sn)", "isotope": "115In", "quadrupole_coupling_size_MHz": 24.9, "highest_NQR_line_MHz": 4.14}, "Sn1": {"Vzz_1e21_V_per_m2": 2.77, "asymmetry": 0.0}, "Sn2": {"Vzz_1e21_V_per_m2": 1.46, "asymmetry": 0.0}}}, "ground_state": {"method": "r²SCAN", "program": "dft", "energy_above_hull_meV_per_atom": 144, "magnetic_order": "none"}, "notes_on_the_results": {"notes": ["At In, a coarser mesh of k-points changes the gradient by 11%.", "By Löwdin's projections, In's p orbital along the axis of Vzz holds 0.85 electrons, and the two across it 0.94 each on average. These counts move charge from anions to cations, so they compare only between sites with like neighbours, and to about 0.03 electron. In our tests an imbalance of under 0.2 electron followed the gradient poorly.", "At Mg1, Mg2, Mg3, Sn1 and Sn2, a coarser mesh of k-points may change the gradient by up to a quarter, or by 0.04 × 10²¹ V/m² where it is small."]}, "run_times": {"this_property": ["r²SCAN single point with electric field gradients, 2 runs (10 atoms): 8 s (864 k-points) and 19 s (1,734 k-points) on 16 vCPUs (AMD EPYC).", "r²SCAN single point (10 atoms, 507 k-points): 21 s on 4 vCPUs (AMD EPYC).", "Together these used 8.6 vCPU-minutes."]}}